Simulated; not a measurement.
{"formula": "Pt5Se4", "space_group": "P2_1/c", "property": "phonon spectrum", "method": {"name": "harmonic phonons by finite displacements in r²SCAN", "program": "The DFT code for the forces and phonopy 4.13 for the interpolation, with our own scripts for the force constants and sums", "known_error": "In our tests on crystals that r²SCAN makes metals without moments, the entropy at 298 K was typically 2% from the measured one and at worst 13% too low (13 crystals), the highest optical frequency at Γ, without any longitudinal shift, typically 4% and at worst 14% (14), and the zone's boundary wasn't tested."}, "notes": ["The force constants are from frozen waves at 8 distinct wavevectors, on a superlattice that is at least 9 Å across.", "The electrons are smeared by 0.15 eV, which weakens any anomaly that comes from the Fermi surface.", "On a superlattice under 10 Å across the displacements may be off by 5% or more, since it has few of the long waves on which they rest.", "The sums over the modes are given whether or not the crystal survives to each temperature, and leave out anharmonicity, thermal expansion and the electrons' part.", "The k-points can move a metal's low modes far: in our tests a denser mesh raised one by half in one metal, and made a large imaginary one real in another.", "An instability that the Fermi surface causes between the calculated wavevectors could be missed, as could a weak one to a uniform strain.", "The Debye temperature is that of a Debye spectrum with the same mean frequency, and can lie far from the usual one, which rests on the sound waves.", "The dispersion's lines are in the reciprocal axes of the conventional cell, and run from Γ up to the wave that doubles the primitive cell. A point with * is interpolated, which is least sure for the lowest branches, and can make a real mode imaginary. On a superlattice under 10 Å across, a low mode with * can be off by half or more, as one was in our test of HfVGe.", "Wavevectors q are in the reciprocal axes of the conventional cell.", "The values leave out spin–orbit coupling."], "values": {"has_imaginary_modes": false, "highest_frequency_cm-1": 251, "optical_frequencies_at_gamma_cm-1": [42, 54, 68, 78, 82, 87, 92, 94, 95, 100, 106, 112, 115, 125, 126, 127, 130, 146, 149, 149, 153, 159, 163, 163, 163, 170, 171, 186, 189, 190, 191, 200, 201, 201, 203, 211, 212, 216, 218, 218, 220, 220, 223, 224, 224, 226, 231, 232, 240, 244, 245], "frequencies_at_zone_boundary_cm-1": {"q = (0, 0, 1/2)": [24, 24, 36, 36, 56, 56, 77, 77, 90, 90, 94, 94, 102, 102, 111, 111, 126, 126, 129, 129, 148, 148, 155, 155, 158, 158, 163, 163, 170, 170, 186, 186, 194, 194, 201, 201, 203, 203, 209, 209, 215, 215, 218, 218, 223, 223, 226, 226, 227, 227, 235, 235, 245, 245], "q = (1/2, 0, 0)": [42, 52, 52, 53, 66, 69, 75, 77, 89, 93, 98, 102, 110, 110, 121, 123, 124, 125, 128, 133, 138, 138, 147, 148, 151, 153, 158, 159, 179, 183, 190, 192, 195, 197, 200, 202, 202, 204, 208, 210, 212, 212, 218, 219, 220, 221, 222, 225, 226, 232, 236, 240, 242, 246], "q = (1/2, 0, 1/2)": [49, 49, 56, 56, 68, 68, 70, 70, 90, 90, 103, 103, 110, 110, 121, 121, 125, 125, 131, 131, 137, 137, 149, 149, 150, 150, 160, 160, 180, 180, 192, 192, 195, 195, 199, 199, 204, 204, 211, 211, 212, 212, 217, 217, 220, 220, 225, 225, 229, 229, 237, 237, 244, 244], "q = (1/2, 1/2, 0)": [65, 65, 74, 74, 75, 75, 79, 79, 84, 84, 88, 88, 93, 93, 102, 102, 112, 112, 123, 123, 136, 136, 155, 155, 161, 161, 163, 163, 168, 168, 183, 183, 200, 200, 201, 201, 206, 206, 210, 210, 216, 216, 221, 221, 224, 224, 228, 228, 232, 232, 239, 239, 246, 246], "q = (1/2, 1/2, 1/2)": [65, 65, 71, 71, 77, 77, 80, 80, 84, 84, 90, 90, 91, 91, 101, 101, 113, 113, 121, 121, 138, 138, 154, 154, 162, 162, 162, 162, 168, 168, 184, 184, 197, 197, 198, 198, 209, 209, 212, 212, 217, 217, 218, 218, 223, 223, 227, 227, 232, 232, 242, 242, 245, 245], "q = (0, 1/2, 1/2)": [68, 68, 73, 73, 79, 79, 87, 87, 89, 89, 94, 94, 106, 106, 112, 112, 121, 121, 122, 122, 138, 138, 141, 141, 157, 157, 157, 157, 185, 185, 185, 185, 195, 195, 199, 199, 207, 207, 211, 211, 214, 214, 219, 219, 221, 221, 228, 228, 229, 229, 240, 240, 249, 249], "q = (0, 1/2, 0)": [71, 71, 74, 74, 81, 81, 85, 85, 90, 90, 94, 94, 107, 107, 111, 111, 119, 119, 122, 122, 136, 136, 141, 141, 153, 153, 161, 161, 184, 184, 189, 189, 191, 191, 203, 203, 207, 207, 210, 210, 213, 213, 219, 219, 221, 221, 227, 227, 230, 230, 240, 240, 249, 249]}, "dispersion_cm-1": {"(ζ, 0, 0)": {"ζ = 0": [0, 0, 0, 42, 54, 68, 78, 82, 87, 92, 94, 95, 100, 106, 112, 115, 125, 126, 127, 130, 146, 149, 149, 153, 159, 163, 163, 163, 170, 171, 186, 189, 190, 191, 200, 201, 201, 203, 211, 212, 216, 218, 218, 220, 220, 223, 224, 224, 226, 231, 232, 240, 244, 245], "ζ = 1/4*": [24, 30, 50, 61, 62, 69, 70, 77, 82, 83, 97, 100, 107, 108, 116, 120, 123, 128, 131, 133, 144, 145, 147, 150, 152, 154, 159, 163, 177, 178, 188, 191, 193, 194, 200, 201, 202, 203, 210, 212, 212, 216, 219, 220, 220, 222, 224, 224, 226, 233, 235, 239, 243, 245], "ζ = 1/2": [42, 52, 52, 53, 66, 69, 75, 77, 89, 93, 98, 102, 110, 110, 121, 123, 124, 125, 128, 133, 138, 138, 147, 148, 151, 153, 158, 159, 179, 183, 190, 192, 195, 197, 200, 202, 202, 204, 208, 210, 212, 212, 218, 219, 220, 221, 222, 225, 226, 232, 236, 240, 242, 246]}, "(0, ζ, 0)": {"ζ = 0": [0, 0, 0, 42, 54, 68, 78, 82, 87, 92, 94, 95, 100, 106, 112, 115, 125, 126, 127, 130, 146, 149, 149, 153, 159, 163, 163, 163, 170, 171, 186, 189, 190, 191, 200, 201, 201, 203, 211, 212, 216, 218, 218, 220, 220, 223, 224, 224, 226, 231, 232, 240, 244, 245], "ζ = 1/4*": [42, 49, 63, 66, 67, 70, 83, 83, 87, 91, 91, 95, 99, 102, 112, 118, 121, 124, 125, 130, 138, 145, 150, 151, 153, 155, 160, 160, 175, 181, 182, 186, 196, 196, 200, 204, 206, 206, 210, 210, 212, 216, 217, 218, 220, 222, 224, 224, 233, 235, 236, 239, 242, 250], "ζ = 1/2": [71, 71, 74, 74, 81, 81, 85, 85, 90, 90, 94, 94, 107, 107, 111, 111, 119, 119, 122, 122, 136, 136, 141, 141, 153, 153, 161, 161, 184, 184, 189, 189, 191, 191, 203, 203, 207, 207, 210, 210, 213, 213, 219, 219, 221, 221, 227, 227, 230, 230, 240, 240, 249, 249]}, "(0, 0, ζ)": {"ζ = 0": [0, 0, 0, 42, 54, 68, 78, 82, 87, 92, 94, 95, 100, 106, 112, 115, 125, 126, 127, 130, 146, 149, 149, 153, 159, 163, 163, 163, 170, 171, 186, 189, 190, 191, 200, 201, 201, 203, 211, 212, 216, 218, 218, 220, 220, 223, 224, 224, 226, 231, 232, 240, 244, 245], "ζ = 1/4*": [13, 16, 30, 38, 48, 70, 78, 79, 88, 92, 93, 95, 100, 107, 108, 115, 123, 127, 129, 130, 147, 148, 152, 153, 159, 161, 163, 163, 170, 171, 186, 187, 191, 195, 199, 201, 202, 203, 210, 213, 213, 217, 218, 218, 221, 224, 224, 226, 227, 230, 232, 239, 244, 245], "ζ = 1/2": [24, 24, 36, 36, 56, 56, 77, 77, 90, 90, 94, 94, 102, 102, 111, 111, 126, 126, 129, 129, 148, 148, 155, 155, 158, 158, 163, 163, 170, 170, 186, 186, 194, 194, 201, 201, 203, 203, 209, 209, 215, 215, 218, 218, 223, 223, 226, 226, 227, 227, 235, 235, 245, 245]}}, "density_of_states": {"bin_width_cm-1": 20, "percent_of_modes": [0, 1, 3, 8, 10, 8, 8, 10, 6, 9, 18, 14, 5]}, "mean_frequency_cm-1": 159, "mean_frequency_by_element_cm-1": {"Pt": 129, "Se": 195}, "debye_temperature_of_the_mean_frequency_K": 304, "widest_gap_cm-1": 0, "zero_point_energy_meV_per_atom": 29.5, "vibrational_free_energy_meV_per_atom": {"50 K": 29, "100 K": 25, "200 K": 5, "298 K": -26, "600 K": -163, "1000 K": -406}, "vibrational_entropy_J_per_K_mol_atoms": {"50 K": 3.7, "100 K": 11.9, "200 K": 25.5, "298 K": 34.6, "600 K": 51.6, "1000 K": 64.2}, "isochoric_heat_capacity_J_per_K_mol_atoms": {"50 K": 7.4, "100 K": 16.3, "200 K": 22.1, "298 K": 23.6, "600 K": 24.6, "1000 K": 24.8}, "isochoric_specific_heat_at_298_K_J_per_g_K": 0.165, "mean_on_site_force_constant_N_per_m": {"Pt": 221, "Se": 189}, "rms_displacement_along_one_axis_at_298_K_Å": {"Pt": 0.067, "Se": 0.071}, "rms_displacement_along_one_axis_at_0_K_Å": {"Pt": 0.029, "Se": 0.036}, "rms_displacement_by_axis_at_298_K_Å": {"Pt": {"a": 0.065, "b": 0.068, "c": 0.068}, "Se": {"a": 0.071, "b": 0.073, "c": 0.069}}}, "measured": ["Measured: standard entropy 327.3 J/(mol K) (298 K).", "Measured: standard entropy 78.2 cal/(mol K) (298 K)."], "structure": {"cell": {"a": 6.622, "b": 4.648, "c": 11.21, "beta": 101.6}, "sites": [["Pt", "2a", 0, 0, 0], ["Pt", "4e", 0.2232, 0.1616, 0.673], ["Pt", "4e", 0.3315, 0.6684, 0.0023], ["Se", "4e", 0.0887, 0.135, 0.3622], ["Se", "4e", 0.4861, 0.5399, 0.3559]], "relaxed_in": "r²SCAN", "starting_structure": "a measured one from the Crystallography Open Database"}, "ground_state": {"method": "r²SCAN", "program": "dft", "energy_above_hull_meV_per_atom": 0, "magnetic_order": "none"}, "notes_on_the_results": {"notes": ["The zone's boundary is listed only where a wave doubles the cell. The softest mode there has 74% of its kinetic energy on Pt and 26% on Se.", "The spectrum has no gap wider than 6 cm⁻¹."]}, "run_times": {"this_property": ["r²SCAN single point, 132 runs: from 19 s (18 atoms, 128 k-points) to 1.7 min (36 atoms, 64 k-points) on 16 vCPUs (AMD EPYC), summing to 2.5 h.", "phonopy, phonon spectrum and thermal properties from given force constants (18 atoms): 3 s on 4 vCPUs (AMD EPYC).", "phonopy, phonon density of states from given force constants (18 atoms): 3 s on 4 vCPUs (AMD EPYC).", "phonopy, phonon dispersion from given force constants (18 atoms): 2 s on 4 vCPUs (AMD EPYC).", "Together these used 40 vCPU-hours."]}}